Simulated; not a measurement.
{"formula": "As2S3", "space_group": "P-1", "property": "vacancy", "of": {"defect": "S vacancy", "site": ["S", "2i", 0.0985, 0.0804, 0.1213], "charge": 0}, "method": {"name": "r²SCAN+rVV10 supercell, relaxed in a fixed cell", "program": "dft", "known_error": "In 25 pure metals the vacancy's energy was 0.3 eV from the measured one on average and up to 1.1 eV off, and five vacancies other than O's in compounds with a gap were 0.2 to 1.1 eV too low; no alloy or metallic compound was checked, and of magnetic compounds only two oxides, whose O vacancies were 0.3 and 0.9 eV too high."}, "notes": ["It is in a supercell of 60 atoms that repeats every 10.5 Å.", "In the compound the chemical potential of S is at most its element's, and wherever it is lower, the vacancy costs less by as much.", "Only the neutral defect was calculated, though in a crystal with a gap a charged one may cost less.", "An element's sites are numbered in the order in which the structure lists them.", "The remaining notes are on the crystal's structure and ground state.", "A real form can lie above another if it is made at high pressure or temperature. DFT can also misrank two forms, as r²SCAN puts rutile above anatase, and hcp Co above bcc.", "The gap in r²SCAN+rVV10 is typically 20 to 30% too narrow, by our tests."], "values": {"formation_energy_with_its_atom_put_in_its_element_eV": 0.88, "the_same_with_no_atom_moved_eV": 1.79, "element_as": "orthorhombic S₈ (space group Fddd)", "change_of_net_moment_muB": 0.0}, "structure": {"cell": {"a": 5.759, "b": 8.807, "c": 10.266, "alpha": 77.9, "beta": 76.19, "gamma": 89.85}, "sites": [["As", "2i", 0.0648, 0.1369, 0.3318], ["As", "2i", 0.1881, 0.8271, 0.1626], ["As", "2i", 0.3766, 0.6764, 0.8339], ["As", "2i", 0.3911, 0.3616, 0.6723], ["S", "2i", 0.0543, 0.2759, 0.6262], ["S", "2i", 0.0985, 0.0804, 0.1213], ["S", "2i", 0.2475, 0.4236, 0.881], ["S", "2i", 0.2427, 0.3802, 0.2523], ["S", "2i", 0.311, 0.7761, 0.6228], ["S", "2i", 0.4986, 0.1182, 0.7556]], "relaxed_in": "r²SCAN+rVV10", "starting_structure": "a measured one from the Crystallography Open Database"}, "ground_state": {"method": "r²SCAN+rVV10", "program": "dft", "energy_above_hull_meV_per_atom": 6, "magnetic_order": "none"}, "notes_on_the_results": {"notes": ["Of the sites that DFT relaxed, the cheapest is S2.", "Relaxing moves the nearest atoms: 2 As by between 0.93 Å inwards and 0.15 Å outwards. The distances that shorten by 0.4 Å or more, to under 3.6 Å, are 1 As–As from 3.52 to 2.56 Å and 1 As–S from 3.89 to 3.43 Å.", "The crystal's gap in r²SCAN+rVV10 is 2.03 eV, and the vacancy leaves no level deep in it, and no free electrons or holes. Its filled levels lie in the valence band or near it, so any electrons that it frees lie that low, which doesn't rule out a deep donor.", "A learned potential (PET-OMat) gave DFT its first guesses. It also pushed the atoms around this vacancy to look for other minima, and the lowest that it reached in that way led DFT to a higher form. From the undistorted crystal, DFT reached the same energy. Also relaxed: S3 from its first guess, 0.01 eV higher (its largest move is As's 1.09 Å and its shortest new contact is As–As at 2.58 Å); S5, 0.10 eV higher (its largest move is S's 1.00 Å and its shortest new contact is As–As at 2.63 Å); S1, 0.14 eV higher (its largest move is As's 0.78 Å and its shortest new contact is As–As at 2.65 Å); S4, 0.15 eV higher; S3 from a pushed guess, 0.15 eV higher; S6, 0.20 eV higher; S2 from a pushed guess, 0.20 eV higher.", "The remaining notes are on the crystal's structure and ground state.", "The crystal lies 6 meV per atom above another structure of this formula, a measured one (COD 9008211) in space group P2_1/c."]}, "run_times": {"this_property": ["The learned potential PET-OMat, relaxations of a supercell with a vacancy (59 atoms, 6 defect positions): 84 s on 16 vCPUs (AMD EPYC).", "r²SCAN+rVV10 relaxation in a fixed cell, 15 runs (4 k-points): from 26 s (59 atoms, 6 steps) to 61 s (59 atoms, 13 steps) on 16 vCPUs (AMD EPYC), summing to 9.1 min.", "r²SCAN+rVV10 single point, 39 runs: from 12 s (59 atoms, 4 k-points) to 48 s (59 atoms, 4 k-points, spin-polarised) on 16 vCPUs (AMD EPYC), summing to 16 min.", "r²SCAN+rVV10 single point (20 atoms, 12 k-points): 10 s on 4 vCPUs (AMD EPYC).", "Together these used 7.0 vCPU-hours.", "Its runs, timed or not, include those on the perfect crystal, but not any shared ones behind its element's energy."]}}